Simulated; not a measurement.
{"series": "Knocking atoms off bare W(110), then modified (added H: 6 in the cell, or 7.1 per nm²), along the normal", "what_changes": "the kicked atoms", "about": "These values are gathered from the members' own records, and the series may have further members that aren't given here. A pair of members is compared in the methods that have both. The methods disagree on it if two put it in opposite orders, each by more than any stated margin, and it's otherwise too close to tell if one is within that margin. Signs are counted likewise. A percentage is null where the mean size is within the margin. Agreement between methods doesn't show that they're right.", "quantities": [{"quantity": "the least kick that takes it off, in eV", "methods_and_checks": ["Molecular dynamics in r²SCAN in VASP, on few k-points, with each threshold found to within 3%. Where surfaces are compared, each has one site, chosen for its few bonds to the host, and beside a foreign atom if any is. It needn't be the easiest site. A group's atoms all get the same velocity, and the threshold for a recoil of just one of them could be quite different. A sample was searched again in other functionals. Three thresholds in r²SCAN were checked against electron-beam damage. A threshold's largest part is the energy to free an atom, which was checked by 24 elements' cohesive energies, without zero-point or spin–orbit terms. In r²SCAN those are a mean of 0.36 eV (6%) off, and the differences between elements 0.51 eV (25%), of which 94% have the right sign. The three thresholds meet the marks that were set beforehand, but those differences miss theirs, of 20%, so a comparison between elemental solids is rough."], "members": [{"member": "H from atom 63, with 3 bonds to W", "r²SCAN": 3.17}, {"member": "W from atom 59, with 13 bonds to H and W", "note": "It probably has to squeeze past another atom.", "r²SCAN": 10.9}, {"member": "WH from atom 59, with 14 bonds to H and W", "note": "W leaves. It probably has to squeeze past another atom.", "r²SCAN": 10.9}]}, {"quantity": "the frozen removal energy, in eV", "methods_and_checks": ["In VASP, on few k-points. The energy to take the kicked atoms far away with every atom frozen, theirs and the slab's, as single points on the r²SCAN structure. The slab and the free atoms are each neutral, and each the lowest that a few starting spins led to. The other methods start from r²SCAN's electronic states, and only rVV10 has long-range dispersion. Nothing relaxes, so it's more than a desorption energy. It can't be measured."], "members": [{"member": "H from atom 63, with 3 bonds to W", "r²SCAN": 3.14, "r²SCAN+rVV10": 3.18, "PBEsol": 3.2, "RPBE": 2.85}, {"member": "W from atom 59, with 13 bonds to H and W", "r²SCAN": 10.2, "r²SCAN+rVV10": 10.59, "PBEsol": 11.55, "RPBE": 9.51}, {"member": "WH from atom 59, with 14 bonds to H and W", "r²SCAN": 10.54, "r²SCAN+rVV10": 10.97, "PBEsol": 11.79, "RPBE": 9.56}], "agreement": {"margin": 0.1, "all methods": {"on_each_member's_sign": {"agree": 3, "disagree": 0}, "on_each_pair's_order": {"agree": 2, "disagree": 0, "too_close_to_tell": 1}}, "r²SCAN+rVV10 against r²SCAN": {"on_each_member's_sign": {"agree": 3, "disagree": 0}, "on_each_pair's_order": {"agree": 3, "disagree": 0}, "mean_difference": 0.287, "mean_absolute_difference_as_percent_of_the_mean_size": 3.6, "mean_absolute_difference_in_changes_between_members_as_percent_of_their_mean_size": 5.3}, "PBEsol against r²SCAN": {"on_each_member's_sign": {"agree": 3, "disagree": 0}, "on_each_pair's_order": {"agree": 3, "disagree": 0}, "mean_difference": 0.887, "mean_absolute_difference_as_percent_of_the_mean_size": 11.1, "mean_absolute_difference_in_changes_between_members_as_percent_of_their_mean_size": 17.4}, "RPBE against r²SCAN": {"on_each_member's_sign": {"agree": 3, "disagree": 0}, "on_each_pair's_order": {"agree": 2, "disagree": 0, "too_close_to_tell": 1}, "mean_difference": -0.653, "mean_absolute_difference_as_percent_of_the_mean_size": 8.2, "mean_absolute_difference_in_changes_between_members_as_percent_of_their_mean_size": 9.3}}}]}